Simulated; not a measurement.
{"formula": "Mg3Rh2Ag", "space_group": "Cmmm", "property": "Bader charges", "method": {"name": "r²SCAN, with Bader's analysis of the density", "program": "our DFT code", "known_error": "In our tests on over 100 crystals, our DFT code's and VASP's mean charges of an element differed by 0.01 e in the median, and by about 0.3 e at most, in perchlorates, where our DFT code's match a calculation with all the electrons."}, "notes": ["A Bader charge is not an oxidation state: in a salt it's usually smaller, and in an alloy it also counts how the atoms share the space.", "Our own script averages the atoms' charges, and gives any maximum of the density on a bond between two like atoms of a non-metal or metalloid to those atoms.", "Electrons between the atoms, as in an electride, count as an atom's unless the density has a maximum there."], "structure": {"cell": {"a": 4.404, "b": 13.197, "c": 3.213}, "sites": [["Mg", "2a", 0, 0, 0], ["Mg", "4i", 0, 0.3233, 0], ["Rh", "4j", 0, 0.1604, 0.5], ["Ag", "2c", 0.5, 0, 0.5]], "relaxed_in": "r²SCAN", "starting_structure": "a calculated one from the Alexandria database"}, "values": {"mean_charges_e": {"Mg": 1.58, "Rh": -1.82, "Ag": -1.09}, "mean_basin_volumes_Å3": {"Mg": 5.4, "Rh": 26.6, "Ag": 23.9}}, "ground_state": {"method": "r²SCAN", "program": "our DFT code", "energy_above_hull_meV_per_atom": 0, "magnetic_order": "none"}, "run_times": {"this_property": ["Our DFT code, r²SCAN single point with Bader charges (6 atoms, 972 k-points): 19 s on 4 vCPUs (AMD EPYC)."]}}